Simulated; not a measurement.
{"formula": "LaAuInGa", "space_group": "F-43m", "property": "optical response and colour of a metal", "method": {"name": "r²SCAN", "program": "dft", "known_error": "In our tests on 21 metals, its reflectance near 633 nm missed the measured one by 4 percentage points in the median, but by 19 to 28 in copper, TiN and AuAl₂, and in an earlier test by 38 in VN."}, "notes": ["The spectrum is that of independent particles, without local fields or spin–orbit coupling. The free electrons' damping isn't calculated, but taken as 0.1 eV. The transitions between bands are smeared by 0.1 eV, and their lifetimes, which would smooth peaks and dips, are left out.", "A reflectance is a flat surface's at normal incidence, and the colour is that of its mirror reflection in daylight. They and ε are means over polarisations. The film is free-standing and has that mean ε, and the sunlight is AM1.5G. The sphere is far smaller than the wavelength, and a value for a range is a mean over photon energy. The dip is the lowest clear local minimum from 390 to 750 nm, and its place is only rough.", "r²SCAN puts the filled d bands of Au too high, so any transitions from them begin too low, in a true metal by some tenths of an eV. r²SCAN misplaces the f levels of La, so the transitions from or to them are unreliable.", "The lowest plasmon is taken as the first energy at which ε₁ rises through zero with an ε₂ under 2, or under 5 if that zero is sharp. The strongest peak of energy loss can lie far higher. Over 8 eV ε₁ often grazes zero, so the plasmon can be many eV wide, and another zero could have counted. Its energy hasn't been tested against measurement."], "structure": {"cell": {"a": 7.186}, "sites": [["La", "4a", 0, 0, 0], ["Au", "4c", 0.25, 0.25, 0.25], ["In", "4b", 0.5, 0.5, 0.5], ["Ga", "4d", 0.75, 0.75, 0.75]], "relaxed_in": "r²SCAN", "starting_structure": "a calculated one from the Alexandria database"}, "values": {"unscreened_plasma_energy_of_free_electrons_eV": 5.03, "lowest_plasmon_eV": 12.38, "interband_onset_eV": null, "reflectance_percent": {"450 nm": 51, "550 nm": 67, "633 nm": 71, "650 nm": 71}, "permittivity_at_633_nm": {"ε1": -14, "ε2": 16}, "dip_in_reflectance": {"wavelength_nm": 420, "reflectance_percent": 48}, "interband_ε2": {"0.5 eV": 169, "0.75 eV": 82, "1 eV": 44, "1.25 eV": 31, "1.5 eV": 21, "2 eV": 15, "3 eV": 12, "5 eV": 6.7}, "plasmonic_quality_−ε1/ε2_at_633_nm": 0.88, "colour_CIELAB": {"L*": 85, "a*": 0, "b*": 13, "C*": 13}, "sunlight_absorbed_by_an_opaque_piece_percent": 28, "daylight_through_a_10_nm_film_percent": 31, "absorption_of_a_small_sphere_in_water_um2_per_um3": {"400 to 700 nm": 20, "700 to 1350 nm": 3.2}, "mean_interband_ε2_from_800_to_2500_nm": 60}, "ground_state": {"method": "r²SCAN", "program": "dft", "energy_above_hull_meV_per_atom": 143, "magnetic_order": "none"}, "notes_on_the_results": {"notes": ["With the transitions between bands, the lowest plasmon lies at 12.38 eV, where the mean ε₁ rises through zero and ε₂, with the free electrons' part, is 0.47.", "Up to 8 eV, the mean ε₂ of the transitions between bands has local peaks of 13 at 3.2 eV and 5.2 at 7.2 eV. It is already over 1 at 0.3 eV, the lowest energy that is looked at, so no onset is given. A clear window, in which it stays under 1 just above the plasmon, is looked for only where the plasmon lies under 5 eV.", "The absorption of a small sphere of it in water has no strong, clear peak between 0.5 and 5 eV, but rises to 78 μm² per μm³ by 5 eV. The sphere's plasmon needs ε₁ near −3.5 and a small ε₂."]}, "run_times": {"this_property": ["r²SCAN single point with independent-particle optics (4 atoms, 9×9×9 k-mesh, 68 bands, k·p interpolation between the k-points): 73 s on 4 vCPUs (Intel Xeon)."]}}